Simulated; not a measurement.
{"formula": "CoGa2S4", "space_group": "I-4", "property": "surface energy and band edges", "of": {"face": "(1 1 2)", "terminations": ["4 S, with CoGa2 at 0.76 Å beneath it as cut", "CoGa2, with 4 S at 0.76 Å beneath it as cut"]}, "method": {"name": "r²SCAN on a slab", "program": "dft"}, "notes": ["Those differ slightly, which adds to the error of any difference between the runs, and can by itself fail a check.", "The cut breaks 4.2 Ga–S (2.28 to 2.29 Å) and 2.1 Co–S (2.29 Å) bonds per nm², for the two new faces together.", "The slab's two sides differ, so its energy and stress are their means, and any pair of numbers is in the order of the terminations.", "The slab is bare and stoichiometric. A learned potential (PET-OMat) chose its cut.", "The remaining notes are on the crystal's structure and ground state.", "r²SCAN can choose the wrong magnetic order, or give one to a crystal that really has none."], "caution": "Some of these results are doubtful; see the notes after them.", "structure": {"cell": {"a": 5.275, "c": 10.401}, "sites": [["Co", "2a", 0, 0, 0], ["Ga", "2b", 0, 0, 0.5], ["Ga", "2c", 0, 0.5, 0.25], ["S", "8g", 0.2452, 0.2546, 0.872]], "relaxed_in": "r²SCAN", "starting_structure": "a calculated one from the Materials Project", "slab": {"atoms": 84, "thickness_A": 18.2, "surface_cell": {"a": 9.83, "b": 9.83, "gamma": 81.3}}}, "values": {"mean_surface_energy_J_per_m2": null, "ionisation_energy_eV": null, "electron_affinity_eV": null}, "ground_state": {"method": "r²SCAN", "program": "dft", "energy_above_hull_meV_per_atom": 0, "magnetic_order": "antiferromagnetic"}, "notes_on_the_results": {"notes": ["As cut, the slab has an electric field inside, from a polar cut or from charge that passes between its sides, and it wasn't relaxed. Another termination of this face needn't have one. Such a field tilts a slab's levels, and makes its energy depend on its thickness. So its figures are unreliable, and none is given as a value.", "The remaining notes are on the crystal's structure and ground state.", "Without a U, the gap in r²SCAN of a compound with moments on an open d shell can be several times too narrow."], "on_the_method": {"known_error": "None applies, since it gives no value."}}, "run_times": {"this_property": ["The learned potential PET-OMat, first guess at the structure, which DFT may not use (14 atoms): 11 s on 4 vCPUs (Intel Xeon).", "The learned potential PET-OMat, screening and relaxations of candidate slabs, 6 runs: from 61 s (at most 96 atoms, 1 face) to 5.5 min (at most 96 atoms, 13 faces) on 16 vCPUs, summing to 12 min.", "r²SCAN single point, 21 runs (spin-polarised): from 10 s (14 atoms, 56 k-points) to 11 min (42 atoms, 66 k-points, cell with vacuum) on 16 vCPUs (AMD EPYC), summing to 48 min.", "r²SCAN single point, 4 runs (spin-polarised, cell with vacuum): from 3.2 min (84 atoms, 36 k-points) to 7.8 min (70 atoms, 45 k-points) on 32 vCPUs (AMD EPYC), summing to 20 min.", "r²SCAN single point (28 atoms, 468 k-points, spin-polarised): 34 min on 16 vCPUs (AMD EPYC).", "r²SCAN relaxation in a fixed cell, 2 runs (spin-polarised, cell with vacuum): 2.2 min (56 atoms, 4 k-points, 12 steps) and 5.8 min (84 atoms, 9 k-points, 5 steps) on 16 vCPUs (AMD EPYC).", "r²SCAN single point with band energies (84 atoms, 9 k-points, bands at 14 k-points, spin-polarised, cell with vacuum): 6.7 min on 16 vCPUs (AMD EPYC).", "r²SCAN single point with band energies (14 atoms, 32 k-points, bands at 1 k-point, spin-polarised): 22 s on 4 vCPUs (AMD EPYC).", "HSE06 single point with band energies (14 atoms, 32 k-points, bands at 7 k-points, spin-polarised): 3.1 min on 16 vCPUs (Intel Xeon).", "HSE06 single point (56 atoms, 4 k-points, spin-polarised, cell with vacuum): 1.9 h on 32 vCPUs (AMD EPYC).", "Together these used 100 vCPU-hours.", "These runs were for 7 cuts of its faces together."]}}